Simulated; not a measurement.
{"formula": "HfNbMo14", "space_group": "Cmmm", "property": "electric field gradients and quadrupole couplings", "method": {"name": "r²SCAN", "program": "dft", "known_error": "In our tests on 74 crystals, 83 quadrupole couplings of various elements lay typically 10% from the measured ones, and within 25% four times in five, though small ones can be far off."}, "notes": ["Spin–orbit coupling is left out, which can move the gradients at and beside Hf. In our tests it moved some heavy elements' by next to nothing, and Bi's in Bi₂Se₃ by over half."], "caution": "Some of these results are doubtful; see the notes after them.", "values": {"sites": null}, "structure": {"cell": {"a": 6.346, "b": 8.989, "c": 9.001}, "sites": [["Hf", "2a", 0, 0, 0], ["Nb", "2b", 0.5, 0, 0], ["Mo", "2c", 0.5, 0, 0.5], ["Mo", "2d", 0, 0, 0.5], ["Mo", "4e", 0.25, 0.25, 0], ["Mo", "4f", 0.25, 0.25, 0.5], ["Mo", "8n", 0, 0.2496, 0.2526], ["Mo", "8o", 0.2518, 0, 0.2585]], "relaxed_in": "r²SCAN", "starting_structure": "a calculated one from the Alexandria database"}, "ground_state": {"method": "r²SCAN", "program": "dft", "energy_above_hull_meV_per_atom": 17, "magnetic_order": "none"}, "notes_on_the_results": {"notes": ["The gradients are for atoms at rest. Vzz is the tensor's principal value of largest size, in 10²¹ V/m², and η its asymmetry. C_Q is the size of eQVzz/h, for ⁹³Nb, which has spin 9/2 and Q = −320 mb (Stone, IAEA, INDC(NDS)-0833, 2021). A site's number counts its element's sites in the structure's order. None is given as a value, since a gradient at Nb didn't settle.", "The gradient at Nb didn't settle, since its Vzz of about −0.53 changes by 0.19 on a coarser mesh of k-points.", "Vzz at other sites: Hf +0.63, Mo1 +0.42, Mo2 −0.22, Mo3 +3.58, Mo4 +0.86 (with η = 0.96, so of unsure sign), Mo5 +0.77, Mo6 +1.73. Vzz at Hf, Mo1 and Mo2 is unsure, since it changes much with the k-points.", "At another element's site that isn't called unsure, a coarser mesh of k-points may change the gradient by up to a quarter, or by 0.04 × 10²¹ V/m² where it is small."]}, "run_times": {"this_property": ["r²SCAN single point with electric field gradients, 2 runs (16 atoms): 16 s (360 k-points) and 26 s (768 k-points) on 16 vCPUs (AMD EPYC)."]}}